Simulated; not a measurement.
{"formula": "Mg7Si8O22(O2)", "space_group": "C2/m", "property": "dielectric response", "method": {"name": "r²SCAN perturbation theory, at 0 K", "program": "dft", "known_error": "In our tests against measurements, in r²SCAN, electronic permittivities of main-group and closed-shell compounds were typically 4% too high (65 crystals), and static ones under 20 were 4% off (85, mostly measured at room temperature)."}, "notes": ["The indices and the reflectance, at normal incidence, hold well below the gap and above the vibrations, and the polarisability is by Clausius and Mossotti's relation. A single permittivity is a mean over directions, and the single index and the reflectance follow from the mean electronic permittivity. The principal indices are listed lowest first, and the birefringence is their spread.", "Tensors have x along a and y in the plane of a and b, and a Born tensor is that of the atom at its site's listed position, with a row for each direction of the field. An element's sites are numbered in the structure's order.", "The listed frequencies are harmonic, at Γ and transverse, with each degenerate set given once. Stability away from Γ wasn't calculated.", "The remaining notes are on the crystal's structure and ground state.", "The gap in r²SCAN is typically 20 to 30% too narrow, by our tests."], "structure": {"cell": {"a": 9.611, "b": 18.12, "c": 5.268, "beta": 100.28}, "sites": [["Mg", "2a", 0, 0, 0], ["Mg", "4g", 0, 0.1799, 0], ["Mg", "4h", 0, 0.0999, 0.5], ["Mg", "4h", 0, 0.2638, 0.5], ["Si", "8j", 0.2062, 0.3288, 0.2451], ["Si", "8j", 0.2179, 0.4155, 0.7543], ["O", "4i", 0.0673, 0, 0.6089], ["O", "4i", 0.3351, 0, 0.2918], ["O", "8j", 0.1119, 0.0896, 0.1893], ["O", "8j", 0.1178, 0.254, 0.2207], ["O", "8j", 0.1221, 0.1786, 0.7038], ["O", "8j", 0.1526, 0.3654, 0.5018], ["O", "8j", 0.157, 0.3822, -0.0025]], "relaxed_in": "r²SCAN", "starting_structure": "a calculated one from the Alexandria database"}, "values": {"static_permittivity": 6.03, "electronic_permittivity": 2.52, "ionic_permittivity": 3.5, "refractive_index": 1.59, "principal_refractive_indices": [1.577, 1.591, 1.599], "birefringence": 0.022, "reflectance_below_the_gap": 0.052, "electronic_polarisability_Å3_per_formula_unit": 36.3, "static_permittivity_tensor": [[5.59, 0, -0.35], [0, 5.68, 0], [-0.35, 0, 6.81]], "electronic_permittivity_tensor": [[2.49, 0, 0], [0, 2.53, 0], [0, 0, 2.56]], "born_charges_e": [{"site": "Mg1", "mean": 2.06, "tensor": [[1.64, 0, 0.3], [0, 2.19, 0], [-0.01, 0, 2.35]]}, {"site": "Mg2", "mean": 2.07, "tensor": [[2.07, 0, 0.04], [0, 2.08, 0], [0, 0, 2.07]]}, {"site": "Mg3", "mean": 1.91, "tensor": [[1.82, 0, -0.23], [0, 2.05, 0], [-0.24, 0, 1.86]]}, {"site": "Mg4", "mean": 2.09, "tensor": [[2.34, 0, -0.11], [0, 2.04, 0], [-0.05, 0, 1.9]]}, {"site": "Si1", "mean": 3.1, "tensor": [[3.03, 0.44, -0.16], [0.08, 2.82, -0.08], [-0.09, -0.12, 3.45]]}, {"site": "Si2", "mean": 3.25, "tensor": [[2.85, 0.19, -0.06], [0.09, 3.64, -0.12], [-0.1, 0.1, 3.26]]}, {"site": "O1", "mean": -0.99, "tensor": [[-0.76, 0, 0.13], [0, -1.17, 0], [0.15, 0, -1.03]]}, {"site": "O2", "mean": -1.72, "tensor": [[-1.13, 0, -0.05], [0, -3.02, 0], [-0.05, 0, -1.02]]}, {"site": "O3", "mean": -1.68, "tensor": [[-1.92, 0, -0.07], [0, -1.6, 0], [-0.01, -0.01, -1.52]]}, {"site": "O4", "mean": -1.68, "tensor": [[-1.67, -0.5, 0], [-0.44, -1.85, -0.11], [0.01, -0.17, -1.53]]}, {"site": "O5", "mean": -1.72, "tensor": [[-2.16, -0.04, -0.09], [0.07, -1.43, 0.04], [-0.1, 0.02, -1.56]]}, {"site": "O6", "mean": -1.77, "tensor": [[-1.42, -0.2, 0.13], [-0.09, -1.61, -0.71], [0.14, -0.79, -2.28]]}, {"site": "O7", "mean": -1.7, "tensor": [[-1.29, -0.28, 0.29], [-0.2, -1.51, 0.74], [0.26, 0.76, -2.3]]}], "infrared_active_frequencies_cm-1": [92, 100, 155, 168, 182, 183, 191, 214, 220, 236, 237, 244, 264, 279, 281, 290, 300, 304, 313, 324, 326, 354, 355, 370, 371, 399, 406, 418, 422, 438, 441, 463, 475, 484, 503, 512, 519, 519, 533, 534, 624, 645, 668, 733, 765, 774, 903, 905, 961, 970, 985, 1008, 1040, 1076, 1097, 1106, 1146], "permittivity_that_each_adds": [0.0, 0.01, 0.06, 0.03, 0.13, 0.37, 0.11, 0.02, 0.09, 0.01, 0.0, 0.05, 0.08, 0.09, 0.02, 0.07, 0.05, 0.03, 0.0, 0.1, 0.08, 0.21, 0.03, 0.01, 0.02, 0.0, 0.12, 0.07, 0.01, 0.22, 0.07, 0.04, 0.27, 0.09, 0.03, 0.13, 0.09, 0.02, 0.02, 0.0, 0.04, 0.02, 0.01, 0.01, 0.0, 0.0, 0.03, 0.05, 0.13, 0.04, 0.15, 0.02, 0.02, 0.03, 0.06, 0.02, 0.0], "other_optical_frequencies_cm-1": [78, 87, 118, 161, 168, 171, 179, 185, 204, 217, 230, 237, 260, 279, 290, 295, 307, 320, 340, 341, 346, 356, 368, 378, 379, 384, 393, 425, 436, 458, 479, 487, 491, 497, 514, 523, 541, 541, 558, 597, 653, 670, 750, 752, 762, 787, 888, 922, 936, 980, 986, 1027, 1041, 1053, 1082, 1116, 1126], "highest_polar_longitudinal_frequency_cm-1": 1180}, "ground_state": {"method": "r²SCAN", "program": "dft", "energy_above_hull_meV_per_atom": 50, "magnetic_order": "none"}, "notes_on_the_results": {"notes": ["Of the 3.50 that the ions add to the mean permittivity, 0.37 comes from the vibration at 183 cm⁻¹ (kinetic energy 67% O and 31% Mg). The lowest vibration that adds 0.1 or more is at 182 cm⁻¹ (51% O, 35% Mg and 14% Si), and adds 0.13. The polar vibrations' mean frequency, weighted by what each adds and taken over inverse squares, is 308 cm⁻¹. That leaves out those under 182 cm⁻¹, which together add only 0.10.", "The lowest optical vibration's kinetic energy is 75% O and 22% Si, and the highest one's 72% O and 27% Si.", "The structure's symmetry forbids piezoelectricity."]}, "run_times": {"this_property": ["r²SCAN DFPT Γ-point phonons, permittivity and Born charges with their ground state (39 atoms, 24 k-points, further k-points of its own for the field's response): 6 s on one H100 GPU."]}}